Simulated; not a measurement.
{"formula": "BiMgTiO5", "space_group": "P2_1/c", "property": "magnetic ground state among collinear orders", "method": {"name": "r²SCAN", "program": "dft", "known_error": "On oxides and halides that come out as metals without a U in our tests, it told rightly whether a magnet has a net moment or is an antiferromagnet in 25 of 44, and gave moments to 32 of 38 that have no magnetic order. Its competing phases and elements may have used any of our builds. Put on one zero, their energies agreed within 0.13 meV per atom in nine of ten, but about one magnetic run in fifty ended in another state."}, "notes": ["The values leave out spin–orbit coupling."], "caution": "Some of these results are doubtful; see the notes after them.", "values": {"magnetic_order": "none", "kind_of_order_is_decided_in_this_method": true, "net_moment_μB_per_formula_unit": 0.0}, "structure": {"cell": {"a": 5.288, "b": 10.738, "c": 8.336, "beta": 110.7}, "sites": [["Bi", "4e", 0.0457, 0.1053, 0.1598], ["Mg", "4e", 0.4621, 0.0902, 0.8339], ["Ti", "4e", 0.144, 0.6202, 0.952], ["O", "4e", 0.1555, 0.541, 0.1557], ["O", "4e", 0.182, 0.1986, 0.6724], ["O", "4e", 0.2459, 0.0347, 0.9918], ["O", "4e", 0.3015, 0.7272, 0.5143], ["O", "4e", 0.3129, 0.5468, 0.8188]], "relaxed_in": "r²SCAN", "starting_structure": "a calculated one from the Materials Project"}, "ground_state": {"method": "r²SCAN", "program": "dft", "energy_above_hull_meV_per_atom": 129}, "notes_on_the_results": {"notes": ["Learned potentials relaxed some other structures of this formula and put them higher, and DFT didn't calculate them, so one may still be lower.", "No lower state came from starting with parallel or opposed spins.", "The ground state's Fermi level lies about 0.6 eV above a gap of about 0.8 eV, with 4 electrons between them for every 32 atoms, and about 0.6 eV below a gap of about 2.8 eV, with 4 holes between them for every 32 atoms."]}}